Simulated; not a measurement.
{"formula": "ZnFeP2O7", "space_group": "P-1", "property": "orbital make-up of the electronic states", "method": {"name": "r²SCAN+U (U = 2.5 eV on Fe), with Löwdin's projections of the states", "program": "our DFT code", "known_error": "In our tests on eleven compounds of Cr to Ni, VASP's U, which acts on other orbitals than our DFT code's, gave the d states 1 to 9 points more of the valence edge, in one made the lowest empty state another band's, and moved the d states' centre up by up to 0.4 eV and the anion's p down by up to 0.6 in the five where those were compared, while another choice of orbitals often changes a share by 10 to 60% of itself."}, "notes": ["Our DFT code projects the states on free atoms' orbitals, made orthogonal by Löwdin's method, and our own script averages over energy, so counts and shares are approximate.", "A shell's centre is the mean energy of the middle 80% of its filled states, over all its element's atoms, and its marks are the means around their 10% and 90% points. Its count includes its share of the bonds, so a formally empty shell has one too.", "In our tests against measurement (in arXiv:1505.05245 and arXiv:2007.11150), r²SCAN put the d states of Zn and Cd 1.6 to 3.2 eV too high.", "Energies are from the valence-band top, and states are counted down to −12 eV, or −17 for Zn 3d. A shell may have gaps between its marks, so its centre is a mean and needn't be a level. Weight in a distant band can pull a mark far out, and the centre too.", "The U lowers the filled states of the shell that it acts on and raises the empty ones, so these figures depend on its size.", "The shares of the highest filled and the lowest empty state are means over any states that are degenerate with them. Those within 0.3 eV can differ, since a flatter band nearby can outweigh that state.", "The remaining notes are on the crystal's structure and ground state.", "In our tests on oxides, the gap in r²SCAN with a U missed measured ones by 0.5 eV on average, and was about as often too wide as too narrow.", "r²SCAN+U can choose the wrong magnetic order, or give one to a crystal that really has none."], "caution": "Some of these results are doubtful; see the notes after them.", "structure": {"cell": {"a": 6.124, "b": 6.726, "c": 7.044, "alpha": 77.05, "beta": 64.69, "gamma": 79.52}, "sites": [["Zn", "2i", 0.192, 0.1667, 0.3827], ["Fe", "2i", 0.4102, 0.306, 0.695], ["P", "2i", 0.1443, 0.6333, 0.1944], ["P", "2i", 0.2667, 0.8194, 0.7432], ["O", "2i", 0.0912, 0.9295, 0.6426], ["O", "2i", 0.1121, 0.3349, 0.6295], ["O", "2i", 0.0965, 0.7544, 0.9869], ["O", "2i", 0.22, 0.4125, 0.1636], ["O", "2i", 0.3222, 0.7445, 0.2158], ["O", "2i", 0.4005, 0.6292, 0.6464], ["O", "2i", 0.4481, 0.9595, 0.7254]], "relaxed_in": "r²SCAN+U (U = 2.5 eV on Fe)", "starting_structure": "a calculated one from the Materials Project"}, "values": {"filled_shells": {"Zn 3d": {"electrons_per_atom": 10.0, "centre_eV": -5.48, "lower_mark_eV": -6.8, "upper_mark_eV": -3.6}, "Fe 3d": {"electrons_per_atom": 6.2, "centre_eV": -3.15, "lower_mark_eV": -6.1, "upper_mark_eV": -0.3}, "P 3p": {"electrons_per_atom": 1.1, "centre_eV": -6.97, "lower_mark_eV": -10.4, "upper_mark_eV": -3.7}, "O 2p": {"electrons_per_atom": 5.1, "centre_eV": -4.64, "lower_mark_eV": -8.4, "upper_mark_eV": -2.1}}, "shares_within_0.3_eV_of_the_valence_band_top_percent": {"Fe 3d": 94, "O 2p": 5, "the rest": 1}, "shares_within_0.3_eV_of_the_conduction_band_bottom_percent": {"Fe 3d": 33, "O 2p": 4, "P 3p": 2, "the rest": 61}, "shares_of_the_highest_filled_state_percent": {"Fe 3d": 94, "O 2p": 5}, "shares_of_the_lowest_empty_state_percent": {"Fe 3d": 16, "O 2p": 2, "P 3p": 1, "the rest": 80}}, "ground_state": {"method": "r²SCAN+U", "program": "our DFT code", "energy_above_hull_meV_per_atom": 20, "magnetic_order": "antiferromagnetic"}, "notes_on_the_results": {"notes": ["What a shell has below the lowest energy that is counted, as in the 2s bands of N, O and F, is left out, so its count can be short. That limit may run through a band here, so the marks and centres of P 3p may depend on it.", "The rest of the states lies in shells that aren't named, such as most elements' outer s, or in no orbital, as between the atoms. At the conduction-band bottom it is so large that the named shells are a poor description. Most metals' empty p shells aren't projected on, so their neighbours' counts and shares take in part of that weight.", "The remaining notes are on the crystal's structure and ground state.", "Another structure of this formula, one from the Materials Project in space group P2_1/c, lies 18 meV per atom below the crystal.", "The electrons with a U may settle in several states, and this is the lowest that a search found in this cell."]}, "run_times": {"this_property": ["Our DFT code, r²SCAN+U single point with density of states (44 atoms, 48 k-points, 432-point k-mesh for the density of states, spin-polarised): 8.3 min on 16 vCPUs (AMD EPYC)."]}}